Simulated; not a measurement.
{"formula": "Ca3Cd4ZnO8", "space_group": "C2/m", "property": "orbital make-up of the electronic states", "method": {"name": "r²SCAN, with Löwdin's projections of the states", "program": "our DFT code", "known_error": "In our tests on 61 crystals, our DFT code and VASP agreed within 0.05 eV on a centre and 1 point on a share nine times in ten, but another choice of orbitals often changes a share by 10 to 60% of itself, and typically moves a centre by 0.1 eV, or by 0.3 for an early metal's d and 0.7 for a metal's p."}, "notes": ["Our DFT code projects the states on free atoms' orbitals, made orthogonal by Löwdin's method, and our own script averages over energy, so counts and shares are approximate.", "A shell's centre is the mean energy of the middle 80% of its filled states, over all its element's atoms, and its marks are the means around their 10% and 90% points. Its count includes its share of the bonds, so a formally empty shell has one too.", "What a shell has below the lowest energy that is counted, as in the 2s bands of N, O and F, is left out, so its count can be short.", "In our tests against measurement (in arXiv:1505.05245 and arXiv:2007.11150), r²SCAN put the d states of Zn and Cd 1.6 to 3.2 eV too high.", "Energies are from the valence-band top, and states are counted down to −12 eV, or −17 for Cd 4d and Zn 3d. A shell may have gaps between its marks, so its centre is a mean and needn't be a level. Weight in a distant band can pull a mark far out, and the centre too.", "The shares of the highest filled and the lowest empty state are means over any states that are degenerate with them. Those within 0.3 eV can differ, since a flatter band nearby can outweigh that state.", "The empty d shell of Ca is projected on for the shares, and not for the counts.", "The d shell of Ca is wide enough to take in part of the neighbours' states, so its weight in the filled states can be too high.", "The remaining notes are on the crystal's structure and ground state.", "The gap of an oxide of Zn, Cd, In or tetravalent Sn in r²SCAN is often half the real one."], "caution": "Some of these results are doubtful; see the notes after them.", "structure": {"cell": {"a": 11.456, "b": 6.626, "c": 6.593, "beta": 124.48}, "sites": [["Ca", "2a", 0, 0, 0], ["Ca", "4f", 0.25, 0.25, 0.5], ["Cd", "2c", 0, 0, 0.5], ["Cd", "2d", 0, 0.5, 0.5], ["Cd", "4e", 0.25, 0.25, 0], ["Zn", "2b", 0, 0.5, 0], ["O", "4i", 0.2385, 0, 0.7384], ["O", "4i", 0.2478, 0, 0.2496], ["O", "8j", 0.0006, 0.2684, 0.2329]], "relaxed_in": "r²SCAN", "starting_structure": "a calculated one from the Alexandria database"}, "values": {"filled_shells": {"Cd 4d": {"electrons_per_atom": 10.0, "centre_eV": -6.64, "lower_mark_eV": -7.3, "upper_mark_eV": -5.3}, "Zn 3d": {"electrons_per_atom": 10.0, "centre_eV": -4.98, "lower_mark_eV": -5.2, "upper_mark_eV": -3.8}, "O 2p": {"electrons_per_atom": 5.3, "centre_eV": -1.8, "lower_mark_eV": -4.3, "upper_mark_eV": -0.5}}, "shares_within_0.3_eV_of_the_valence_band_top_percent": {"O 2p": 87, "Cd 4d": 6, "Zn 3d": 5, "Ca 3d": 1, "the rest": 2}, "shares_within_0.3_eV_of_the_conduction_band_bottom_percent": {"O 2p": 14, "Ca 3d": 1, "Cd 4d": 1, "the rest": 84}, "shares_of_the_highest_filled_state_percent": {"O 2p": 84, "Zn 3d": 9, "Cd 4d": 4, "Ca 3d": 2, "the rest": 1}, "shares_of_the_lowest_empty_state_percent": {"O 2p": 9, "Ca 3d": 1, "Cd 4d": 1, "the rest": 88}}, "ground_state": {"method": "r²SCAN", "program": "our DFT code", "energy_above_hull_meV_per_atom": 46, "magnetic_order": "none"}, "notes_on_the_results": {"notes": ["The rest of the states lies in shells that aren't named, such as most elements' outer s, or in no orbital, as between the atoms. At the conduction-band bottom it is so large that the named shells are a poor description. Most metals' empty p shells aren't projected on, so their neighbours' counts and shares take in part of that weight."]}, "run_times": {"this_property": ["Our DFT code, r²SCAN single point with density of states, 2 runs (16 atoms, 5×5×5 k-mesh, 10×10×10 k-mesh for the density of states): 20 to 35 s each on 16 vCPUs.", "Of these, the runs added for the analysis of the shells (methods run: r²SCAN) used 5.3 vCPU-minutes.", "Of these, the runs added for the analysis of the band edges (methods run: r²SCAN) used 9.3 vCPU-minutes.", "A calculation may also rest on runs that weren't added for it."]}}